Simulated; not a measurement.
{"formula": "LaZn2Ge2", "space_group": "I4/mmm", "property": "plasma frequency and Fermi velocity", "method": {"name": "r²SCAN", "program": "The DFT code and BoltzTraP2 26.3.1", "known_error": "In our tests on 28 metals, its plasma frequencies missed the measured ones by 13% in the median and were mostly too high, most of all in the magnets Fe and FeSn, at 1.7 and 2.6 times the measured."}, "notes": ["BoltzTraP2 interpolated the bands from 528 irreducible k-points. The sums over the Fermi surface are at 300 K, without spin–orbit coupling. The plasma frequency is Drude's, unscreened. All electrons are taken to have one mean free path λ, which isn't calculated. Correlations that make electrons heavier are left out."], "structure": {"cell": {"a": 4.478, "c": 9.974}, "sites": [["La", "2a", 0, 0, 0], ["Zn", "4e", 0, 0, 0.3788], ["Ge", "4d", 0, 0.5, 0.25]], "relaxed_in": "r²SCAN", "starting_structure": "a calculated one from the Alexandria database"}, "values": {"plasma_frequency_eV": 6.47, "rms_fermi_velocity_1e5_m_per_s": 10.7, "resistivity_times_mean_free_path_1e-16_ohm_m2": 13.3, "lowest_plasma_frequency_eV": 2.8, "highest_plasma_frequency_eV": 7.67, "resistivity_times_mean_free_path_along_best_axis_1e-16_ohm_m2": 9.71, "resistivity_times_mean_free_path_along_worst_axis_1e-16_ohm_m2": 50.4}, "ground_state": {"method": "r²SCAN", "program": "dft", "energy_above_hull_meV_per_atom": 56, "magnetic_order": "none"}, "notes_on_the_results": {"notes": ["The plasma frequency is 7.67 eV in the ab plane and 2.80 along c, with a root mean square of 6.47. On their own k-mesh, these sums have 0.28 states per eV and atom at the Fermi level.", "The resistivity times λ is 9.71 × 10⁻¹⁶ Ω m² in the ab plane and 50.4 along c, with a harmonic mean of 13.3.", "The remaining notes are on the crystal's structure and ground state.", "Another structure of this formula, one from Alexandria in space group I4/mmm too but with its atoms arranged differently, lies 34 meV per atom below the crystal."]}, "run_times": {"this_property": ["r²SCAN single point with band energies, 4 runs (5 atoms, 512 k-points): from 14 s (bands at 89 k-points) to 21 s (bands at 320 k-points) on 4 vCPUs (Intel Xeon), summing to 75 s.", "r²SCAN single point with band energies (5 atoms, 512 k-points, bands at 528 k-points): 9 s on 16 vCPUs (Intel Xeon).", "BoltzTraP2, band interpolation and Boltzmann transport, 3 runs (5 atoms, 4 bands): from 8 s (89 irreducible k-points) to 10 s (528 irreducible k-points) on 4 vCPUs (AMD EPYC), summing to 28 s.", "Together these used 9.3 vCPU-minutes."]}}